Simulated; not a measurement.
{"material": "amorphous Al₀.₉Si₀.₁O₁.₅₅ on GaAs", "family": "amorphous insulators on silicon, germanium and other cubic channels", "design": {"channel": "GaAs", "host": "Al", "guest": "Si", "share": 0.1, "nitrogen": 0}, "what": "one cell of amorphous Al₀.₉Si₀.₁O₁.₅₅", "formula": "Al44O76Si5", "method": "Quenched from the melt with the learned potential PET-MAD, which also gave the vibrations, and relaxed with its cell in r²SCAN (our DFT code). The gap with vibrations is from one snapshot, so its difference from the gap at rest is noisy. A gap is at Γ. It passes over one filled level for every 20 anions, and up to as many empty ones that are spread over fewer than ten atoms. Our DFT code is version 0.2.0, and VASP is version 6.6.1, in our patched build r10. PET-MAD gives forces in two ways, as the gradient of its energy and by a quicker direct prediction, which needn't agree with it. This cell was quenched with the gradient, and the glasses in the method's own check against measurements with the direct forces. The optical permittivity is from r²SCAN in VASP.", "check_against_measurements": {"summary": "This method failed its check, against internal photoemission from one group on 12 channels and photoemission from seven groups on silicon. Between channels, a change in the insulator's conduction edge over the channel's valence edge was 0.68 eV off (root mean square), where 0.5 was allowed and predicting no change gives 0.70. A change of insulator was 0.69 eV off for electrons, against 0.64, and 0.87 for holes, against 0.92. Without silica, both were about twice as far off as predicting no change. Against internal photoemission, the conduction edges of insulators other than silica lay 0.5 eV too low on silicon, on average, and 0.5 eV too high on germanium. Barriers for holes were 0.7 eV too high on average, and Al₂O₃'s and HfO₂'s on silicon 0.9 to 2.3 eV too high. Nine of the alloy channels weren't compared, SiGe among them. The channel's gap, which the barrier for electrons subtracts, is unchecked, as are the density, the permittivity and the bonds.", "properties": {}}, "caveats": ["By our own rule, a cell is partly crystallised if its cations' strongest Bragg peak is over half a perfect crystal's. Glassy ones have 0.15 to 0.4 of it, and some lie between.", "The hybrid's gaps of these glasses can miss those of real films by about 2 eV either way. Silica's is 9.9 eV against a measured 8.9 (Afanas'ev and Stesmans, 2000)."], "quench_ps": 13.8, "partly_crystallised": false, "density_g_cm3": 2.984, "optical_permittivity_zz": 2.671, "gap_ev": {"r2scan": 4.407, "hse06": 5.495, "dielectric_dependent_pbe0": 7.495, "dielectric_dependent_pbe0_with_vibrations": 7.166}, "cations": {"Al": {"anions_around": 4.477, "median_bond_angstrom": 1.81}, "Si": {"anions_around": 4.0, "median_bond_angstrom": 1.615}}, "largest_force_left_ev_angstrom": 0.026, "structure_from_learned_potential": {"lattice_angstrom": [[11.224, 0.0, 0.0], [0.0, 11.224, 0.0], [0.0, 0.0, 11.224]], "sites_fractional": [["O", 0.8708, 0.431, 0.4735], ["O", 0.632, 0.8608, 0.8706], ["Si", 0.5613, 0.7977, 0.9754], ["O", 0.2274, 0.6313, 0.5609], ["Al", 0.6161, 0.9978, 0.8018], ["O", 0.4611, 0.4882, 0.999], ["O", 0.7856, 0.9698, 0.1068], ["Al", 0.62, 0.5131, 0.956], ["Al", 0.9347, 0.4618, 0.6049], ["O", 0.3452, 0.4662, 0.1998], ["O", 0.064, 0.1926, 0.5206], ["O", 0.2018, 0.6209, 0.3075], ["Al", 0.1864, 0.5146, 0.1896], ["Al", 0.0809, 0.6857, 0.5523], ["O", 0.2969, 0.2933, 0.0215], ["Al", 0.3301, 0.4111, 0.9201], ["O", 0.3743, 0.4885, 0.4787], ["Si", 0.6517, 0.5876, 0.3116], ["O", 0.5585, 0.1485, 0.3102], ["Al", 0.9932, 0.1396, 0.3924], ["O", 0.4516, 0.6813, 0.6367], ["O", 0.6006, 0.6621, 0.9695], ["O", 0.4081, 0.8102, 0.9415], ["Al", 0.1111, 0.9768, 0.2201], ["O", 0.7402, 0.123, 0.4916], ["O", 0.0476, 0.6107, 0.1567], ["Al", 0.0372, 0.2708, 0.1998], ["O", 0.5343, 0.2988, 0.5127], ["O", 0.8098, 0.7444, 0.132], ["O", 0.3088, 0.8781, 0.5687], ["O", 0.1645, 0.9944, 0.0676], ["Al", 0.0816, 0.6234, 0.9922], ["Al", 0.8145, 0.727, 0.63], ["O", 0.6595, 0.4146, 0.8447], ["O", 0.8144, 0.8421, 0.527], ["O", 0.9188, 0.3955, 0.1593], ["Al", 0.7201, 0.0746, 0.0069], ["Al", 0.8538, 0.5861, 0.1216], ["O", 0.0711, 0.8375, 0.6043], ["O", 0.0801, 0.6036, 0.8213], ["Al", 0.0895, 0.738, 0.2719], ["O", 0.779, 0.0398, 0.8653], ["Al", 0.9163, 0.6217, 0.8106], ["O", 0.1644, 0.7619, 0.9996], ["O", 0.1242, 0.3782, 0.8736], ["O", 0.9664, 0.8991, 0.9378], ["Al", 0.4008, 0.1067, 0.3106], ["O", 0.9164, 0.0204, 0.6717], ["Al", 0.5811, 0.5875, 0.5955], ["O", 0.2293, 0.5521, 0.0165], ["Al", 0.9632, 0.8723, 0.4856], ["O", 0.5614, 0.8699, 0.5172], ["Al", 0.3093, 0.7061, 0.0162], ["Al", 0.191, 0.9206, 0.6619], ["O", 0.4969, 0.2702, 0.1074], ["O", 0.4991, 0.4707, 0.6699], ["O", 0.741, 0.4825, 0.0509], ["O", 0.6841, 0.0027, 0.6614], ["O", 0.9459, 0.6297, 0.6132], ["O", 0.2846, 0.497, 0.776], ["O", 0.0578, 0.135, 0.8305], ["Al", 0.0248, 0.141, 0.6772], ["Al", 0.7975, 0.3388, 0.7854], ["O", 0.9283, 0.2585, 0.3192], ["O", 0.312, 0.1439, 0.1835], ["O", 0.1891, 0.8697, 0.3081], ["Al", 0.3568, 0.5498, 0.6402], ["Al", 0.3097, 0.6245, 0.4194], ["O", 0.0872, 0.4426, 0.6429], ["O", 0.5666, 0.5166, 0.215], ["O", 0.0133, 0.8555, 0.1822], ["Al", 0.0305, 0.2571, 0.9141], ["Si", 0.4009, 0.3404, 0.4735], ["O", 0.7895, 0.5496, 0.2744], ["Al", 0.2268, 0.1405, 0.0477], ["Al", 0.3622, 0.9494, 0.8661], ["Al", 0.3107, 0.9018, 0.404], ["O", 0.4385, 0.3059, 0.8459], ["O", 0.8709, 0.4775, 0.7526], ["O", 0.4607, 0.9494, 0.745], ["O", 0.5771, 0.8655, 0.0991], ["Si", 0.4494, 0.5425, 0.1384], ["O", 0.4013, 0.6765, 0.1346], ["O", 0.8698, 0.775, 0.7712], ["Al", 0.4527, 0.8407, 0.6238], ["Al", 0.6981, 0.956, 0.4974], ["O", 0.923, 0.6148, 0.9711], ["Al", 0.7795, 0.1332, 0.6502], ["Al", 0.2205, 0.1603, 0.5309], ["O", 0.7002, 0.6399, 0.6685], ["O", 0.2915, 0.0689, 0.426], ["O", 0.4315, 0.9494, 0.3124], ["Al", 0.4537, 0.1997, 0.9681], ["O", 0.0182, 0.7359, 0.4136], ["O", 0.6985, 0.3223, 0.3123], ["O", 0.1777, 0.0711, 0.6515], ["O", 0.3061, 0.2846, 0.5654], ["O", 0.5764, 0.098, 0.9309], ["O", 0.1621, 0.3636, 0.2211], ["O", 0.8939, 0.2489, 0.6827], ["O", 0.8778, 0.302, 0.9203], ["Al", 0.555, 0.3439, 0.7448], ["Al", 0.64, 0.2241, 0.4254], ["Al", 0.8977, 0.8639, 0.0785], ["O", 0.0762, 0.215, 0.0554], ["Al", 0.3257, 0.3059, 0.1893], ["O", 0.6771, 0.2457, 0.7144], ["O", 0.395, 0.7505, 0.3963], ["O", 0.6236, 0.7265, 0.2839], ["O", 0.216, 0.9041, 0.8192], ["O", 0.7314, 0.2126, 0.0909], ["O", 0.9604, 0.9919, 0.3983], ["O", 0.0874, 0.1237, 0.2639], ["Al", 0.1217, 0.9056, 0.9484], ["Al", 0.6172, 0.2442, 0.1992], ["O", 0.6766, 0.9263, 0.3374], ["O", 0.3767, 0.2842, 0.3423], ["Al", 0.8795, 0.9346, 0.8036], ["Al", 0.8433, 0.3942, 0.3264], ["Al", 0.814, 0.3442, 0.0551], ["Al", 0.6992, 0.852, 0.1978], ["Si", 0.1366, 0.4765, 0.7709], ["Al", 0.5332, 0.8375, 0.3612], ["O", 0.615, 0.563, 0.4461], ["O", 0.3425, 0.0832, 0.9439]]}, "structure_after_r2scan": {"lattice_angstrom": [[11.476, 0.273, 0.084], [0.273, 10.904, -0.223], [0.084, -0.223, 11.322]], "sites_fractional": [["O", 0.8414, 0.4221, 0.5038], ["O", 0.6288, 0.8572, 0.8746], ["Si", 0.5606, 0.8057, 0.9827], ["O", 0.2281, 0.6412, 0.5788], ["Al", 0.621, 0.9923, 0.8012], ["O", 0.4709, 0.4878, 0.0053], ["O", 0.7865, 0.9619, 0.1034], ["Al", 0.6219, 0.5148, 0.9656], ["Al", 0.9334, 0.4687, 0.6099], ["O", 0.3416, 0.4722, 0.1995], ["O", 0.0564, 0.1988, 0.5117], ["O", 0.1959, 0.6192, 0.3439], ["Al", 0.19, 0.514, 0.2252], ["Al", 0.0816, 0.6938, 0.5532], ["O", 0.3021, 0.2991, 0.018], ["Al", 0.3407, 0.4186, 0.9202], ["O", 0.3757, 0.4895, 0.4875], ["Si", 0.6431, 0.5822, 0.3124], ["O", 0.5533, 0.1446, 0.3019], ["Al", 0.99, 0.1509, 0.3802], ["O", 0.4458, 0.6858, 0.6373], ["O", 0.6039, 0.6667, 0.9893], ["O", 0.4126, 0.8117, 0.9454], ["Al", 0.1173, 0.9771, 0.2066], ["O", 0.7316, 0.1157, 0.4891], ["O", 0.0907, 0.6171, 0.158], ["Al", 0.0381, 0.2832, 0.187], ["O", 0.5209, 0.2849, 0.5141], ["O", 0.8172, 0.737, 0.1476], ["O", 0.3088, 0.8926, 0.565], ["O", 0.1742, 0.9942, 0.0594], ["Al", 0.1008, 0.6165, 0.9937], ["Al", 0.8176, 0.7284, 0.6356], ["O", 0.6626, 0.4234, 0.845], ["O", 0.8136, 0.8386, 0.5279], ["O", 0.9336, 0.4064, 0.1282], ["Al", 0.7209, 0.068, 0.0048], ["Al", 0.8532, 0.5718, 0.1232], ["O", 0.0722, 0.8484, 0.6175], ["O", 0.0804, 0.5807, 0.8277], ["Al", 0.0953, 0.7478, 0.2816], ["O", 0.7805, 0.0334, 0.8622], ["Al", 0.9239, 0.6254, 0.8292], ["O", 0.1723, 0.7598, 0.9881], ["O", 0.1119, 0.3335, 0.8338], ["O", 0.9733, 0.8923, 0.9448], ["Al", 0.3967, 0.1091, 0.3064], ["O", 0.9103, 0.0143, 0.6467], ["Al", 0.5804, 0.5916, 0.5983], ["O", 0.2547, 0.5514, 0.9841], ["Al", 0.9548, 0.8978, 0.507], ["O", 0.5581, 0.8682, 0.5146], ["Al", 0.3156, 0.7049, 0.0105], ["Al", 0.1927, 0.9293, 0.6638], ["O", 0.493, 0.2692, 0.1119], ["O", 0.503, 0.4756, 0.6753], ["O", 0.7416, 0.4807, 0.0538], ["O", 0.6788, 0.004, 0.66], ["O", 0.9495, 0.6317, 0.6009], ["O", 0.2806, 0.4727, 0.7647], ["O", 0.0188, 0.0857, 0.8241], ["Al", 0.014, 0.1375, 0.6614], ["Al", 0.7982, 0.3446, 0.7831], ["O", 0.9301, 0.2835, 0.3112], ["O", 0.3124, 0.1433, 0.1784], ["O", 0.1953, 0.8738, 0.2993], ["Al", 0.3565, 0.5499, 0.6486], ["Al", 0.3118, 0.632, 0.4399], ["O", 0.0838, 0.4379, 0.6299], ["O", 0.5589, 0.5077, 0.2194], ["O", 0.0188, 0.857, 0.1816], ["Al", 0.021, 0.2305, 0.9009], ["Si", 0.3935, 0.337, 0.4749], ["O", 0.7813, 0.5346, 0.2809], ["Al", 0.2336, 0.1436, 0.0433], ["Al", 0.3668, 0.9452, 0.8632], ["Al", 0.3094, 0.9068, 0.3994], ["O", 0.4496, 0.3074, 0.8485], ["O", 0.8727, 0.4864, 0.7597], ["O", 0.4641, 0.9487, 0.7446], ["O", 0.5782, 0.8808, 0.1043], ["Si", 0.4463, 0.5458, 0.1428], ["O", 0.3932, 0.6834, 0.1381], ["O", 0.879, 0.7768, 0.7751], ["Al", 0.4494, 0.8468, 0.6185], ["Al", 0.6935, 0.9473, 0.4988], ["O", 0.9388, 0.6215, 0.988], ["Al", 0.7741, 0.1304, 0.6429], ["Al", 0.2091, 0.1693, 0.5274], ["O", 0.6973, 0.6513, 0.6617], ["O", 0.2819, 0.0768, 0.4177], ["O", 0.4304, 0.9491, 0.3126], ["Al", 0.4562, 0.2006, 0.9679], ["O", 0.024, 0.7583, 0.4217], ["O", 0.6906, 0.3137, 0.3224], ["O", 0.1684, 0.086, 0.652], ["O", 0.2959, 0.2894, 0.5617], ["O", 0.5817, 0.0995, 0.9312], ["O", 0.1655, 0.3599, 0.2233], ["O", 0.8915, 0.2445, 0.6829], ["O", 0.8731, 0.2901, 0.9137], ["Al", 0.5605, 0.3492, 0.75], ["Al", 0.6281, 0.2112, 0.4236], ["Al", 0.9039, 0.8508, 0.0816], ["O", 0.083, 0.2161, 0.04], ["Al", 0.3325, 0.3068, 0.1839], ["O", 0.6817, 0.2524, 0.7093], ["O", 0.3943, 0.7509, 0.3974], ["O", 0.6174, 0.7213, 0.2746], ["O", 0.2239, 0.9078, 0.8158], ["O", 0.731, 0.2136, 0.0924], ["O", 0.955, 0.0045, 0.4026], ["O", 0.0765, 0.1278, 0.2489], ["Al", 0.1249, 0.9047, 0.942], ["Al", 0.6137, 0.2447, 0.2002], ["O", 0.6733, 0.9212, 0.3402], ["O", 0.3733, 0.2872, 0.3398], ["Al", 0.9076, 0.9526, 0.8079], ["Al", 0.8194, 0.3925, 0.3583], ["Al", 0.8181, 0.3379, 0.052], ["Al", 0.6999, 0.8518, 0.1977], ["Si", 0.1365, 0.4516, 0.7588], ["Al", 0.5319, 0.8367, 0.3599], ["O", 0.6068, 0.5634, 0.4461], ["O", 0.3488, 0.0855, 0.9399]]}, "run_times": ["r²SCAN and HSE06 on the channel's crystal in our DFT code (8 atoms): 46 s on 16 vCPUs (Intel Xeon).", "melt and quench of the insulator on the channel with PET-MAD, 10 runs (253 atoms): 707 to 1,583 s each on 16 vCPUs (Intel Xeon).", "r²SCAN relaxation of the stack in our DFT code, 10 runs (253 atoms): 194 to 697 s each on 16 vCPUs (Intel Xeon).", "melt, quench and vibrations of the glass with PET-MAD, on its energy's gradient, 6 runs (125 atoms): 4,463 to 4,611 s each on 4 vCPUs (AMD EPYC).", "r²SCAN relaxation of the glass in our DFT code, 6 runs (125 atoms): 143 to 1,448 s each on 16 vCPUs (AMD EPYC, Intel Xeon).", "levels of the glass in our DFT code, once with HSE06 and twice with dielectric-dependent PBE0, 6 runs (125 atoms): 157 to 767 s each on 16 vCPUs (AMD EPYC, Intel Xeon)."]}